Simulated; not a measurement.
{"step": "Al(CH3CH(CH2)CH3)F* → Al(CH3CH(CH2)CH3)* + F*", "abbreviations": {"CH3CH(CH2)CH3": "isobutyl, C4H9"}, "face": "RuAl(110)", "about": "Part of a network of reactions for the thermal atomic layer deposition of RuAl on itself. The slab was cut from the crystal at rev-vdW-DF2's lattice (a = 2.993 Å), and is 6.3 Å thick, with its lowest 50% of atoms held and Al and Ru outermost. In rev-vdW-DF2 its surface energy is 42% above that of the lowest face that was tried, (100), at chemical potentials midway between those of the film's equilibria with its two neighbouring solids. In rev-vdW-DF2's tests of this slab with Cl, CO and an adatom, a finer k-mesh than the energies' moved an energy of adsorption by up to 0.007 eV (0.4%), a wider cell (where the site was the same) by 0.01 eV (0.6%), and more held layers by 0.05 eV (2.7%), where the percentages are of those energies' mean size. The clean slab has no moment in rev-vdW-DF2, but r²SCAN+rVV10 has a magnetic state that is 1 meV an atom lower, which isn't used.", "method": "Plane-wave PAW DFT in our DFT code. rev-vdW-DF2 made the structures and vibrations, from starts that learned potentials proposed, and r²SCAN+rVV10, optB88-vdW and RPBE are single points on those structures. optB88-vdW is close kin to rev-vdW-DF2, so their agreement shows little, and RPBE has no dispersion, so it binds large fragments too weakly. A star marks what is adsorbed. Each fragment is alone in its cell on a clean face, where a film that grows is crowded and rough. Energies are electronic, with no zero-point energy unless they say so. The slab is Al32Ru32, with its lowest 32 atoms held, in a cell of 1.01 nm² by 25 Å, with a dipole correction. Its k-mesh is 2×2 shifted for structures and 3×3 for energies, which are extrapolated from a Gaussian smearing of 0.2 eV. Each energy had a search for lower electronic states. rev-vdW-DF2's also tested for a magnet, and the other methods have spin only where it found one. Wavenumbers are with the slab held still, so by the reduced mass the stretch of a bond to one of its atoms is too low, by up to about half where that atom is much the lighter. Reactants and products are each at their lowest found, and apart, from runs that aren't among those timed here. Atoms count as bonded within 1.22 times the sum of their covalent radii plus 0.1 Å, and hollows of different stacking aren't told apart.", "search": "The learned potential PET-MAD began 18 scans and 40 guesses with the bonds half made, and refined the lowest, which it also tried at 24 other places. Another learned potential climbed from 32 copies of the lowest tops. DFT tried 4 of the lowest paths, and a lower one may exist. Moves between sites and conformers are taken to be faster than the step. One calculator jumped between all these structures, which is the likely cause of any warning on its trajectory's energy.", "known_errors": ["Against 15 barriers of small molecules on Ru, Rh, Ir and NiAl, derived from measurements (three are those of functionals that match molecular beams, one of them RPBE), the mean absolute error was 0.41 eV (46% of the mean size) in rev-vdW-DF2, 0.50 (55%) in r²SCAN+rVV10, 0.35 (39%) in optB88-vdW and 0.16 (18%) in RPBE. On average rev-vdW-DF2 put the 7 from the gas 0.56 eV (77%) too low, the 5 splittings on the surface 0.29 eV (31%) too low and the 3 recombinations 0.28 eV (22%) too high. In rev-vdW-DF2, 29 differences between them of over 0.2 eV (0.87 on average) were 58% off, and 86% had the right sign. So rev-vdW-DF2 missed our pass mark (0.2 eV and 25%, with differences under 50% off and 85% right in sign). RPBE met it. Trends between faces are barely tested. No measured case had a halogen, a precursor or a large ligand, or was on Mo or a silicide.", "In all 26 whole reactions that were checked against tabulated enthalpies (of metal halides, carbonyls and RuO₄), all four methods put the way from the gaseous precursor to the film too far uphill, by a mean 1.6 to 1.9 eV a molecule (47% to 57% of the mean size). Their spread doesn't show this error, and how it's shared among the steps is unknown.", "A random 162 steps were searched again on PET-MAD alone, about three times as hard and from another seed. In rev-vdW-DF2 its top was over 0.1 eV lower (about 14% of a typical barrier) in 24, and that much higher in 11. Only 10 of the lower ones were converged saddles that lead to the products, and those were at most 0.5 eV lower.", "As a test of the program alone, VASP made r²SCAN+rVV10 single points on the same structures for 1099 steps of smaller fragments without spin. Its barriers differed from our DFT code's by a mean 0.004 eV (0.6% of their mean size), and by at most 0.03."], "outcome": "The top is a saddle that was converged on DFT's forces, with a negative curvature along its mode. DFT relaxations from its two sides gave the structures before and after it. Those could stop at 0.05 eV/Å, so either may be a shelf and no true minimum.", "top_above_the_reactants_eV": {"rev-vdW-DF2": 0.52, "r²SCAN+rVV10": 0.61, "optB88-vdW": 0.44, "RPBE": 0.32, "range": "0.29 eV, 61% of their mean size (0.17 eV without RPBE)"}, "reaction_energy_eV": {"rev-vdW-DF2": 0.57, "r²SCAN+rVV10": 0.71, "optB88-vdW": 0.49, "RPBE": 0.39, "range": "0.32 eV, 59% of their mean size (0.22 eV without RPBE)", "signs": "agree"}, "rates": {"about": "By transition-state theory, at kT/h over the highest in free energy of the top and the two sides, with no tunnelling, diffusion or count of equivalent paths. Where two fragments meet, a constant is per site, and is to be multiplied by both coverages. The adsorbate's atoms vibrate harmonically on a rigid slab, with imaginary modes and those under 50 cm⁻¹ raised to that, which understates the entropy of what is loosely bound.", "°C": [200, 300, 400], "forward": {"rev-vdW-DF2_zero_point_change_to_the_top_eV": -0.01, "rev-vdW-DF2_prefactor_over_the_top_at_300_°C_per_s": "2.6e+13", "log10_rate_constant_per_s": {"rev-vdW-DF2": [7.8, 8.9, 9.6], "r²SCAN+rVV10": [6.3, 7.7, 8.7], "optB88-vdW": [8.6, 9.6, 10.3], "RPBE": [9.7, 10.5, 11.1], "range": [3.4, 2.8, 2.4], "range_without_RPBE": [2.3, 1.9, 1.6]}}, "backward": {"rev-vdW-DF2_zero_point_change_to_the_top_eV": 0.0, "rev-vdW-DF2_prefactor_over_the_top_at_300_°C_per_s": "4.0e+12", "log10_rate_constant_per_s": {"rev-vdW-DF2": [13.0, 13.0, 13.0], "r²SCAN+rVV10": [13.0, 13.1, 13.1], "optB88-vdW": [13.0, 13.1, 13.1], "RPBE": [13.0, 13.1, 13.1], "range": [0.0, 0.1, 0.1], "range_without_RPBE": [0.0, 0.1, 0.1]}}}, "in_rev-vdW-DF2": {"apart": {"Al(CH3CH(CH2)CH3)F*": "Al to 2 Al and 2 Ru; C to 1 Ru", "Al(CH3CH(CH2)CH3)*": "Al to 2 Al and 2 Ru", "F*": "F to 2 Al"}, "along_the_path": {"before": {"eV_against_the_top_on_the_structures_mesh": -0.38, "parting_Al1–F15_Å": 1.84, "bonded": "Al to 2 Al and 2 Ru; F to 1 Al"}, "top": {"eV_against_the_top_on_the_structures_mesh": 0.0, "parting_Al1–F15_Å": 2.77, "bonded": "Al to 2 Al and 2 Ru; F to 1 Al"}, "after": {"eV_against_the_top_on_the_structures_mesh": -0.01, "parting_Al1–F15_Å": 3.04, "bonded": "Al to 2 Al and 2 Ru; F to 1 Al"}}, "at_the_top": {"bonds_to_the_slab_Å": {"Al1–Ru(s)": [2.47, 2.5], "Al1–Al(s)": [2.76, 2.83], "F15–Al(s)": [1.78]}, "own_bonds_Å": {"Al1–C2": 1.98, "C2–C5": 1.54, "C5–C7": 1.53, "C5–C11": 1.53}, "bader_charge_e": 0.23, "bader_charges_e": {"Al1": 1.76, "C2": -0.67, "C5": 0.09, "C7": 0.02, "C11": 0.01, "F15": -0.88}, "work_function_eV": {"clean": 4.91, "with_it": 4.66}, "d_band_centre_of_the_bonded_atoms_when_clean_eV": -0.83, "largest_move_of_a_slab_atom_Å": 0.13, "wavenumbers_cm-1": "75i 24 43 56 66 86 90 172 189 229 244 277 341 362 443 484 593 644 784 897 940 943 990 993 1134 1161 1174 1276 1306 1346 1362 1386 1424 1434 1441 1451 2858 2876 2908 2914 2959 2966 2976 3000 3002", "structure_Å": "Al1 0.00 0.00 1.90; C2 -0.01 -0.10 3.88; H3 -0.75 0.66 4.19; H4 0.98 0.25 4.22; C5 -0.34 -1.48 4.48; H6 -0.37 -1.36 5.58; C7 0.74 -2.51 4.16; H8 1.74 -2.17 4.49; H9 0.80 -2.69 3.07; H10 0.53 -3.47 4.64; C11 -1.72 -1.97 4.03; H12 -1.98 -2.92 4.52; H13 -1.73 -2.15 2.94; H14 -2.50 -1.24 4.26; F15 -2.32 1.51 1.68; Al(s) 1.68 -1.21 -0.03; Al(s) -1.68 1.17 0.04; Ru(s) 0.91 1.30 0.00; Ru(s) -0.93 -1.33 0.00"}}, "notes": ["In rev-vdW-DF2, r²SCAN+rVV10, optB88-vdW, RPBE the top lies below the reactants or the products, so the barrier is only the rise to the higher of those."], "run_times": ["a search for a fragment's poses with the learned potential PET-MAD (79 atoms): 471 s on 16 vCPUs (AMD EPYC).", "a search for a step's saddles with the learned potential PET-MAD (79 atoms): 288 s on 16 vCPUs (AMD EPYC).", "rev-vdW-DF2 search for a saddle and its ends in our DFT code, with the learned potential PET-MAD choosing the steps, 2 runs (79 atoms): 548 to 713 s each on 16 vCPUs (Intel Xeon).", "rev-vdW-DF2 relaxation of a slab in our DFT code (64 atoms): 22 s on 16 vCPUs (AMD EPYC).", "rev-vdW-DF2 single point on a slab in our DFT code, with a search for lower electronic states, 3 runs (64 to 79 atoms): 15 to 615 s each on 16 vCPUs (AMD EPYC, Intel Xeon).", "r²SCAN+rVV10 single point on a slab in our DFT code, with a search for lower electronic states, 2 runs (64 to 79 atoms): 156 to 202 s each on 16 vCPUs (AMD EPYC, Intel Xeon).", "optB88-vdW single point on a slab in our DFT code, with a search for lower electronic states, 2 runs (64 to 79 atoms): 29 to 105 s each on 16 vCPUs (AMD EPYC, Intel Xeon).", "RPBE single point on a slab in our DFT code, with a search for lower electronic states, 2 runs (64 to 79 atoms): 24 to 29 s each on 16 vCPUs (AMD EPYC).", "searches for saddles and their ends with a learned potential, and not DFT (79 atoms): 24 s on one shared H100.", "rev-vdW-DF2 force constants of an adsorbate by finite differences in our DFT code, 3 runs (79 atoms): 621 to 683 s each on 16 vCPUs (AMD EPYC, Intel Xeon)."]}